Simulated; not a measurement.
{"formula": "CuSnSbS4", "space_group": "Imma", "property": "optical response and colour of a metal", "method": {"name": "r²SCAN", "program": "dft", "known_error": "In our tests on 21 metals, its reflectance near 633 nm missed the measured one by 4 percentage points in the median, but by 19 to 28 in copper, TiN and AuAl₂, and in an earlier test by 38 in VN."}, "notes": ["The spectrum is that of independent particles, without local fields or spin–orbit coupling. The free electrons' damping isn't calculated, but taken as 0.1 eV. The transitions between bands are smeared by 0.1 eV, and their lifetimes, which would smooth peaks and dips, are left out.", "A reflectance is a flat surface's at normal incidence, and the colour is that of its mirror reflection in daylight. They and ε are means over polarisations. The film is free-standing and has that mean ε, and the sunlight is AM1.5G. The sphere is far smaller than the wavelength, and a value for a range is a mean over photon energy.", "The remaining notes are on the crystal's structure and ground state.", "r²SCAN puts Cu's and Ag's filled d levels too high, so such a compound's gap is typically 0.6 to 1.1 eV too narrow, and can close."], "caution": "Some of these results are doubtful; see the notes after them.", "values": {"unscreened_plasma_energy_of_free_electrons_eV": null, "polarisation_of_plasmon_and_onset": "none, as they are those of the mean ε", "lowest_plasmon_eV": null, "interband_onset_eV": null, "reflectance_percent": {"450 nm": 42, "550 nm": 35, "633 nm": 32, "650 nm": 31}, "permittivity_at_633_nm": {"ε1": 12, "ε2": 3.5}, "interband_ε2": {"0.5 eV": 0.21, "0.75 eV": 3.0, "1 eV": 5.5, "1.25 eV": 8.2, "1.5 eV": 5.1, "2 eV": 3.5, "3 eV": 13, "5 eV": 11}, "colour_CIELAB": {"L*": 66, "a*": -1, "b*": -7, "C*": 7}, "sunlight_absorbed_by_an_opaque_piece_percent": 66, "daylight_through_a_10_nm_film_percent": 47, "width_of_hyperbolic_range_eV": 0.0, "absorption_of_a_small_sphere_in_water_um2_per_um3": {"400 to 700 nm": 5.9, "700 to 1350 nm": 3.5}, "mean_interband_ε2_from_800_to_2500_nm": 4.9}, "structure": {"cell": {"a": 7.512, "b": 7.683, "c": 10.589}, "sites": [["Cu", "4e", 0, 0.25, 0.6316], ["Sn", "4a", 0, 0, 0], ["Sb", "4c", 0.25, 0.25, 0.25], ["S", "8h", 0, 0.0059, 0.7557], ["S", "8i", 0.2415, 0.25, 0.9916]], "relaxed_in": "r²SCAN", "starting_structure": "a calculated one from the Alexandria database"}, "ground_state": {"method": "r²SCAN", "program": "dft", "energy_above_hull_meV_per_atom": 64, "magnetic_order": "none"}, "notes_on_the_results": {"notes": ["In this method it is a semimetal, whose few free carriers depend on how the Fermi level is smeared. Their plasma energy comes out about 1.3 eV, which is too rough to count as a value, and the plasmon gets none either.", "Up to 8 eV, the mean ε₂ of the transitions between bands has local peaks of 8.3 at 1.2 eV, 13 at 2.9 eV and 13 at 4.1 eV. It is already over 1 at 0.3 eV, the lowest energy that is looked at, so no onset is given. But it falls under 1 higher up. Counting only energies below 5 eV, it stays there longest from 0.34 eV, and that stretch ends at 0.61 eV.", "At 633 nm, depending on the polarisation, it reflects 31% along a, 33% along b and 32% along c, a contrast of 2 points.", "Between 0.5 and 5 eV, a small sphere of it in water absorbs with its most prominent peak at 1.40 eV, where its cross-section for each volume is 4.9 μm² per μm³ and ε is 8.5 + 7.7i for the polarisation that absorbs most. By 5 eV that cross-section has risen further, to 43. The sphere's plasmon needs ε₁ near −3.5 and a small ε₂.", "From 5.29 eV to 5.58 eV, ε₁ is negative for one polarisation and positive for another, and that is the widest of several such stretches. But to count as hyperbolic it has to be larger in size than ε₂ in both, and no such range is 0.05 eV wide. Within that stretch it comes nearest at 5.44 eV, where ε is 0.35 + 8.7i along a, −0.66 + 11i along b and −1.0 + 9.2i along c."]}, "run_times": {"this_property": ["r²SCAN single point with independent-particle optics (14 atoms, 192 k-points, 87 empty bands): 41 min on 4 vCPUs (AMD EPYC)."]}}